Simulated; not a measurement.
{"formula": "Mg2Pd3Ag2", "space_group": "R-3m", "property": "plasma frequency and Fermi velocity", "method": {"name": "r²SCAN", "program": "The DFT code and BoltzTraP2 26.3.1", "known_error": "In our tests on 28 metals, its plasma frequencies missed the measured ones by 13% in the median and were mostly too high, most of all in the magnets Fe and FeSn, at 1.7 and 2.6 times the measured."}, "notes": ["BoltzTraP2 interpolated the bands from 213 irreducible k-points. The sums over the Fermi surface are at 300 K, without spin–orbit coupling. The plasma frequency is Drude's, unscreened. All electrons are taken to have one mean free path λ, which isn't calculated. Correlations that make electrons heavier are left out."], "structure": {"cell": {"a": 4.451, "c": 20.815}, "sites": [["Mg", "6c", 0, 0, 0.3917], ["Pd", "3a", 0, 0, 0], ["Pd", "6c", 0, 0, 0.2635], ["Ag", "6c", 0, 0, 0.1328]], "relaxed_in": "r²SCAN", "starting_structure": "a calculated one from the Alexandria database"}, "values": {"plasma_frequency_eV": 5.58, "rms_fermi_velocity_1e5_m_per_s": 8.58, "resistivity_times_mean_free_path_1e-16_ohm_m2": 14.8, "lowest_plasma_frequency_eV": 5.41, "highest_plasma_frequency_eV": 5.9, "resistivity_times_mean_free_path_along_best_axis_1e-16_ohm_m2": 13.8, "resistivity_times_mean_free_path_along_worst_axis_1e-16_ohm_m2": 15.4}, "ground_state": {"method": "r²SCAN", "program": "dft", "energy_above_hull_meV_per_atom": 94, "magnetic_order": "none"}, "notes_on_the_results": {"notes": ["The plasma frequency is 5.41 eV in the ab plane and 5.90 along c, with a root mean square of 5.58. On their own k-mesh, these sums have 0.28 states per eV and atom at the Fermi level.", "The resistivity times λ is 15.4 × 10⁻¹⁶ Ω m² in the ab plane and 13.8 along c, with a harmonic mean of 14.8."]}, "run_times": {"this_property": ["r²SCAN single point with band energies, 2 runs (7 atoms, 392 k-points): 12 s (bands at 88 k-points) and 20 s (bands at 213 k-points) on 4 vCPUs (AMD EPYC).", "r²SCAN single point with band energies (7 atoms, 392 k-points, bands at 320 k-points): 11 s on 16 vCPUs (AMD EPYC).", "BoltzTraP2, band interpolation and Boltzmann transport, 2 runs (7 atoms, 3 bands): 8 s (88 irreducible k-points) and 8 s (213 irreducible k-points) on 4 vCPUs (AMD EPYC).", "Together these used 6.1 vCPU-minutes."]}}